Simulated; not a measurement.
{"formula": "C6H5Br3Se", "space_group": "C2/c", "property": "electric field gradients and quadrupole couplings", "method": {"name": "r²SCAN+rVV10", "program": "dft", "known_error": "In our tests on 74 crystals, 83 quadrupole couplings of various elements lay typically 10% from the measured ones, and within 25% four times in five, though small ones can be far off."}, "notes": ["The gradients are for atoms at rest. Vzz is the tensor's principal value of largest size. A coupling is the size of eQVzz/h, for the isotope's tabulated quadrupole moment Q (Stone, IAEA, INDC(NDS)-0833, 2021). A site's number counts its element's sites in the structure's order.", "Our tests had no ²H. Where water or a CH₃, NH₃ or NH₄ group turns, a measured coupling is an average, and can be far smaller.", "The remaining notes are on the crystal's structure and ground state.", "The gap in r²SCAN+rVV10 is typically 20 to 30% too narrow, by our tests."], "structure": {"cell": {"a": 11.316, "b": 22.264, "c": 8.004, "beta": 110.8}, "sites": [["C", "8f", 0.0459, 0.131, 0.0245], ["C", "8f", 0.054, 0.2393, 0.0231], ["C", "8f", 0.0776, 0.2418, 0.544], ["C", "8f", 0.0851, 0.1346, 0.5427], ["C", "8f", 0.1153, 0.1842, 0.0577], ["C", "8f", 0.1484, 0.1894, 0.5771], ["H", "8f", 0.0938, 0.0881, 0.0505], ["H", "8f", 0.1079, 0.2806, 0.0464], ["H", "8f", 0.125, 0.285, 0.5719], ["H", "8f", 0.2178, 0.1817, 0.1096], ["H", "8f", 0.2507, 0.1912, 0.6297], ["Se", "8f", 0.1815, 0.0607, 0.5912], ["Br", "4e", 0, 0.6197, 0.25], ["Br", "4e", 0, 0.9995, 0.25], ["Br", "8f", 0.1779, 0.4139, 0.1132], ["Br", "8f", 0.1782, 0.4144, 0.5638]], "relaxed_in": "r²SCAN+rVV10", "starting_structure": "a measured one from the Crystallography Open Database"}, "values": {"sites": {"C1": {"Vzz_1e21_V_per_m2": 3.1, "asymmetry": 0.28}, "C2": {"Vzz_1e21_V_per_m2": 3.45, "asymmetry": 0.05}, "C3": {"Vzz_1e21_V_per_m2": 3.05, "asymmetry": 0.08}, "C4": {"Vzz_1e21_V_per_m2": -2.87, "asymmetry": 0.71}, "C5": {"Vzz_1e21_V_per_m2": 2.98, "asymmetry": 0.15}, "C6": {"Vzz_1e21_V_per_m2": 2.8, "asymmetry": 0.27}, "H1": {"Vzz_1e21_V_per_m2": 2.87, "asymmetry": 0.07, "isotope": "2H", "quadrupole_coupling_size_MHz": 0.199, "highest_NQR_line_MHz": 0.152}, "H2": {"Vzz_1e21_V_per_m2": 2.85, "asymmetry": 0.05, "isotope": "2H", "quadrupole_coupling_size_MHz": 0.197, "highest_NQR_line_MHz": 0.15}, "H3": {"Vzz_1e21_V_per_m2": 2.85, "asymmetry": 0.06, "isotope": "2H", "quadrupole_coupling_size_MHz": 0.197, "highest_NQR_line_MHz": 0.151}, "H4": {"Vzz_1e21_V_per_m2": 2.85, "asymmetry": 0.06, "isotope": "2H", "quadrupole_coupling_size_MHz": 0.197, "highest_NQR_line_MHz": 0.15}, "H5": {"Vzz_1e21_V_per_m2": 2.85, "asymmetry": 0.07, "isotope": "2H", "quadrupole_coupling_size_MHz": 0.197, "highest_NQR_line_MHz": 0.151}, "Se": {"Vzz_1e21_V_per_m2": -27.4, "asymmetry": 0.29}, "Br1": {"Vzz_1e21_V_per_m2": -22.2, "asymmetry": 0.33, "Vzz_axis": "along b", "isotope": "79Br", "quadrupole_coupling_size_MHz": 166, "highest_NQR_line_MHz": 84.3}, "Br2": {"Vzz_1e21_V_per_m2": -5.7, "asymmetry": 0.29, "Vzz_axis": "along b", "isotope": "79Br", "quadrupole_coupling_size_MHz": 42.6, "highest_NQR_line_MHz": 21.6}, "Br3": {"Vzz_1e21_V_per_m2": 82.7, "asymmetry": 0.05, "Vzz_axis": "towards a neighbouring Se", "isotope": "79Br", "quadrupole_coupling_size_MHz": 617, "highest_NQR_line_MHz": 309}, "Br4": {"Vzz_1e21_V_per_m2": 82.0, "asymmetry": 0.05, "Vzz_axis": "towards a neighbouring Se", "isotope": "79Br", "quadrupole_coupling_size_MHz": 612, "highest_NQR_line_MHz": 306}}}, "ground_state": {"method": "r²SCAN+rVV10", "program": "dft", "energy_above_hull_meV_per_atom": 134, "magnetic_order": "none"}, "notes_on_the_results": {"notes": ["By Löwdin's projections, Br1's p orbital along the axis of Vzz holds 1.93 electrons, and the two across it 1.72 each on average; Br3's p orbital along the axis of Vzz holds 1.22 electrons, and the two across it 1.95 each on average; Br4's p orbital along the axis of Vzz holds 1.22 electrons, and the two across it 1.95 each on average. These counts move charge from anions to cations, so they compare only between sites with like neighbours, and to about 0.03 electron. In our tests such counts followed large changes of a gradient, but not always those of about 10%."]}, "run_times": {"this_property": ["r²SCAN+rVV10 single point with electric field gradients (60 atoms, 48 k-points): 43 s on 16 vCPUs (Intel Xeon).", "r²SCAN+rVV10 single point (60 atoms, 48 k-points): 49 s on 16 vCPUs (AMD EPYC).", "Together these used 25 vCPU-minutes."]}}